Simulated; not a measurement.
{"material": "amorphous Y₀.₉Si₀.₁O₁.₅₅ on monolayer MoS₂", "family": "amorphous insulators on monolayer channels", "design": {"channel": "MoS2", "host": "Y", "guest": "Si", "share": 0.1, "nitrogen": 0}, "what": "one cell of amorphous Y₀.₉Si₀.₁O₁.₅₅", "formula": "Y36O62Si4", "method": "Quenched from the melt with the learned potential PET-MAD, which also gave the vibrations, and relaxed with its cell in r²SCAN (our DFT code). The gap with vibrations is from one snapshot, so its difference from the gap at rest is noisy. A gap is at Γ. It passes over one filled level for every 20 anions, and up to as many empty ones that are spread over fewer than ten atoms. The optical permittivity is from r²SCAN in VASP.", "check_against_measurements": {"summary": "This method failed its check, against 20 barriers for holes by photoemission on MoS₂ and WS₂ of one or more layers. A change of insulator was 1.31 eV off (root mean square), where 0.5 was allowed and predicting no change gives 1.28. The values were 1.0 eV off, and the worst, one each of TiO₂ and ZnO, 2.5 eV. Three changes of channel on silica were 0.95 eV off, against 0.57. Six conduction edges by internal photoemission were from 0.4 eV too low to 1.4 eV too high. These figures are from before hydrogen was tethered to the anions in the melt. The channel's gap, which the barrier for electrons subtracts, is unchecked, as are the density, the permittivity and the bonds.", "properties": {}}, "caveats": ["By our own rule, a cell is partly crystallised if its cations' strongest Bragg peak is over half a perfect crystal's. Glassy ones have 0.15 to 0.4 of it, and some lie between.", "The hybrid's gaps of these glasses can miss those of real films by about 2 eV either way. Silica's is 9.9 eV against a measured 8.9 (Afanas'ev and Stesmans, 2000)."], "quench_ps": 13.8, "partly_crystallised": false, "density_g_cm3": 4.772, "optical_permittivity_zz": 3.632, "gap_ev": {"r2scan": 3.968, "hse06": 4.964, "dielectric_dependent_pbe0": 5.921, "dielectric_dependent_pbe0_with_vibrations": 5.605}, "cations": {"Si": {"anions_around": 4.0, "median_bond_angstrom": 1.635}, "Y": {"anions_around": 6.222, "median_bond_angstrom": 2.287}}, "largest_force_left_ev_angstrom": 0.039, "structure_from_learned_potential": {"lattice_angstrom": [[11.449, 0.0, 0.0], [0.0, 11.449, 0.0], [0.0, 0.0, 11.449]], "sites_fractional": [["Si", 0.8889, 0.2178, 0.2531], ["Y", 0.4507, 0.0422, 0.3788], ["O", 0.8379, 0.6875, 0.4329], ["Y", 0.6637, 0.4355, 0.6615], ["Y", 0.9438, 0.5408, 0.884], ["O", 0.371, 0.9833, 0.9831], ["O", 0.7295, 0.87, 0.8638], ["Y", 0.7283, 0.0055, 0.2203], ["O", 0.2552, 0.676, 0.7743], ["O", 0.1834, 0.9582, 0.1248], ["Si", 0.2456, 0.9186, 0.0065], ["O", 0.4538, 0.4271, 0.3484], ["O", 0.6813, 0.3784, 0.3085], ["Y", 0.4468, 0.1468, 0.0681], ["Y", 0.2009, 0.5649, 0.639], ["Y", 0.0664, 0.1127, 0.8571], ["Y", 0.1348, 0.8249, 0.7431], ["Y", 0.7554, 0.4106, 0.1318], ["O", 0.5386, 0.2229, 0.395], ["O", 0.5452, 0.5693, 0.7947], ["Y", 0.4306, 0.8184, 0.1784], ["O", 0.6588, 0.3337, 0.8343], ["O", 0.8097, 0.5764, 0.2184], ["O", 0.973, 0.7365, 0.804], ["O", 0.1946, 0.4463, 0.2109], ["Y", 0.7911, 0.2055, 0.8993], ["O", 0.3075, 0.1443, 0.4622], ["O", 0.0177, 0.1567, 0.2465], ["Si", 0.5518, 0.329, 0.3029], ["O", 0.0364, 0.9869, 0.6895], ["Y", 0.2149, 0.796, 0.435], ["Y", 0.6943, 0.1623, 0.522], ["O", 0.3388, 0.8967, 0.3265], ["Y", 0.898, 0.8344, 0.9694], ["Y", 0.8025, 0.4939, 0.4067], ["O", 0.3576, 0.6434, 0.2222], ["O", 0.1574, 0.9369, 0.8984], ["O", 0.3571, 0.133, 0.2303], ["O", 0.1237, 0.9645, 0.4261], ["Y", 0.2252, 0.3572, 0.8699], ["Y", 0.697, 0.6965, 0.7923], ["O", 0.519, 0.3045, 0.166], ["O", 0.5503, 0.9831, 0.1452], ["O", 0.1044, 0.6821, 0.3076], ["Y", 0.7107, 0.841, 0.4675], ["O", 0.299, 0.622, 0.4733], ["O", 0.4088, 0.2747, 0.9072], ["O", 0.4801, 0.8412, 0.7734], ["O", 0.1005, 0.7195, 0.5809], ["O", 0.6329, 0.0017, 0.3878], ["Y", 0.1873, 0.0849, 0.5943], ["O", 0.8178, 0.1599, 0.3602], ["Y", 0.1671, 0.6442, 0.1135], ["Y", 0.5707, 0.9289, 0.9422], ["O", 0.298, 0.8927, 0.6187], ["O", 0.7908, 0.6499, 0.9548], ["Y", 0.4873, 0.6354, 0.4193], ["O", 0.6338, 0.5481, 0.5049], ["O", 0.1415, 0.2416, 0.988], ["Y", 0.9196, 0.7423, 0.2603], ["O", 0.8163, 0.5476, 0.723], ["O", 0.507, 0.8081, 0.5392], ["O", 0.3523, 0.5098, 0.9734], ["O", 0.8019, 0.0052, 0.5461], ["O", 0.7759, 0.7925, 0.6435], ["O", 0.085, 0.4591, 0.7511], ["O", 0.8042, 0.1915, 0.1389], ["Y", 0.6765, 0.6812, 0.117], ["Y", 0.9183, 0.6656, 0.6055], ["Y", 0.9512, 0.0393, 0.4416], ["Y", 0.0515, 0.3562, 0.103], ["O", 0.0992, 0.5029, 0.9966], ["O", 0.9848, 0.498, 0.4976], ["O", 0.0095, 0.7348, 0.0863], ["O", 0.2009, 0.2064, 0.7432], ["O", 0.7081, 0.1227, 0.7247], ["O", 0.6001, 0.1169, 0.9443], ["O", 0.5798, 0.7415, 0.2874], ["O", 0.5919, 0.5068, 0.0843], ["O", 0.8985, 0.03, 0.9118], ["Y", 0.9845, 0.3321, 0.6244], ["Y", 0.1456, 0.5076, 0.3847], ["Si", 0.4436, 0.8904, 0.6407], ["Y", 0.4018, 0.6828, 0.8829], ["O", 0.4861, 0.028, 0.6275], ["O", 0.937, 0.2365, 0.7843], ["O", 0.8825, 0.3825, 0.9944], ["O", 0.7891, 0.3362, 0.5539], ["O", 0.5215, 0.3018, 0.6275], ["O", 0.282, 0.7788, 0.0221], ["Y", 0.528, 0.1742, 0.7693], ["Y", 0.8313, 0.9701, 0.7273], ["O", 0.5304, 0.7565, 0.0138], ["O", 0.2232, 0.4042, 0.5299], ["Y", 0.3869, 0.4731, 0.1629], ["Y", 0.1913, 0.066, 0.274], ["Y", 0.381, 0.3104, 0.5002], ["Y", 0.5273, 0.429, 0.9242], ["O", 0.0424, 0.1867, 0.5231], ["O", 0.8568, 0.907, 0.3338], ["O", 0.9136, 0.3588, 0.2565], ["O", 0.7832, 0.8445, 0.1235]]}, "structure_after_r2scan": {"lattice_angstrom": [[11.332, 0.027, -0.07], [0.027, 11.379, -0.076], [-0.07, -0.076, 11.617]], "sites_fractional": [["Si", 0.8903, 0.2186, 0.2568], ["Y", 0.453, 0.0476, 0.3512], ["O", 0.837, 0.6854, 0.4384], ["Y", 0.6621, 0.4327, 0.6646], ["Y", 0.9374, 0.5419, 0.8827], ["O", 0.3811, 0.9749, 0.9872], ["O", 0.7298, 0.8746, 0.855], ["Y", 0.7228, 0.0163, 0.2272], ["O", 0.2547, 0.6698, 0.7744], ["O", 0.1846, 0.9613, 0.1173], ["Si", 0.2505, 0.9175, 0.004], ["O", 0.4514, 0.4285, 0.3435], ["O", 0.6818, 0.3839, 0.3073], ["Y", 0.4367, 0.1507, 0.0636], ["Y", 0.2006, 0.5625, 0.6358], ["Y", 0.0723, 0.1138, 0.8519], ["Y", 0.137, 0.8232, 0.7443], ["Y", 0.7569, 0.4107, 0.1354], ["O", 0.5414, 0.2248, 0.3864], ["O", 0.5431, 0.5611, 0.7963], ["Y", 0.4271, 0.8133, 0.1783], ["O", 0.6591, 0.3317, 0.8324], ["O", 0.8137, 0.5787, 0.2209], ["O", 0.9723, 0.7408, 0.8062], ["O", 0.1907, 0.45, 0.2075], ["Y", 0.7955, 0.2069, 0.8972], ["O", 0.3147, 0.1357, 0.4595], ["O", 0.014, 0.1458, 0.2537], ["Si", 0.5521, 0.3321, 0.2981], ["O", 0.0425, 0.9877, 0.6899], ["Y", 0.2218, 0.7965, 0.4425], ["Y", 0.6918, 0.1626, 0.5253], ["O", 0.332, 0.8994, 0.3204], ["Y", 0.8933, 0.8391, 0.9689], ["Y", 0.8033, 0.4904, 0.4136], ["O", 0.3529, 0.6431, 0.2205], ["O", 0.1688, 0.941, 0.8927], ["O", 0.3403, 0.1524, 0.2217], ["O", 0.1217, 0.9596, 0.4285], ["Y", 0.2262, 0.362, 0.8667], ["Y", 0.6861, 0.7031, 0.7854], ["O", 0.5214, 0.3064, 0.1623], ["O", 0.5356, 1.0, 0.1686], ["O", 0.1076, 0.6799, 0.3123], ["Y", 0.7067, 0.841, 0.467], ["O", 0.301, 0.6182, 0.4729], ["O", 0.4087, 0.2734, 0.9037], ["O", 0.4876, 0.8155, 0.7672], ["O", 0.1005, 0.7198, 0.5821], ["O", 0.6308, 0.0058, 0.3959], ["Y", 0.192, 0.0819, 0.5924], ["O", 0.8148, 0.1642, 0.3612], ["Y", 0.1605, 0.649, 0.1171], ["Y", 0.5933, 0.9294, 0.9683], ["O", 0.2993, 0.8842, 0.6207], ["O", 0.7877, 0.6577, 0.9525], ["Y", 0.4885, 0.6318, 0.4174], ["O", 0.6317, 0.544, 0.5081], ["O", 0.1446, 0.2469, 0.9831], ["Y", 0.9256, 0.7362, 0.2752], ["O", 0.8124, 0.5501, 0.724], ["O", 0.5067, 0.8055, 0.5356], ["O", 0.3522, 0.5054, 0.9732], ["O", 0.8047, 0.0036, 0.5445], ["O", 0.7728, 0.7923, 0.6413], ["O", 0.0843, 0.4623, 0.7499], ["O", 0.8042, 0.1952, 0.1433], ["Y", 0.6805, 0.6834, 0.1162], ["Y", 0.9173, 0.6651, 0.6104], ["Y", 0.9501, 0.0394, 0.438], ["Y", 0.0513, 0.3589, 0.0983], ["O", 0.0933, 0.5095, 0.9977], ["O", 0.9896, 0.4975, 0.5016], ["O", 0.9977, 0.7442, 0.0987], ["O", 0.2031, 0.2089, 0.7389], ["O", 0.7144, 0.1236, 0.7251], ["O", 0.6021, 0.1183, 0.9508], ["O", 0.5804, 0.7413, 0.2869], ["O", 0.5958, 0.5101, 0.0847], ["O", 0.9039, 0.0321, 0.9076], ["Y", 0.9886, 0.3304, 0.6253], ["Y", 0.1486, 0.503, 0.3842], ["Si", 0.4466, 0.8802, 0.6451], ["Y", 0.4017, 0.6805, 0.8845], ["O", 0.4865, 0.0178, 0.6524], ["O", 0.9411, 0.2411, 0.7845], ["O", 0.8798, 0.3838, 0.9945], ["O", 0.7916, 0.3373, 0.5549], ["O", 0.5296, 0.2873, 0.6212], ["O", 0.2773, 0.7751, 0.021], ["Y", 0.5313, 0.1678, 0.7729], ["Y", 0.8351, 0.9696, 0.7242], ["O", 0.5276, 0.7556, 0.0195], ["O", 0.2278, 0.3998, 0.528], ["Y", 0.3817, 0.4711, 0.1599], ["Y", 0.1898, 0.058, 0.2738], ["Y", 0.3863, 0.3042, 0.4959], ["Y", 0.5305, 0.4267, 0.9268], ["O", 0.044, 0.1831, 0.5234], ["O", 0.8485, 0.904, 0.3252], ["O", 0.9212, 0.359, 0.2587], ["O", 0.7454, 0.8741, 0.0945]]}, "run_times": ["r²SCAN and HSE06 on the channel in our DFT code, 2 runs (3 to 12 atoms): 8 to 30 s each on 16 vCPUs (AMD EPYC, Intel Xeon).", "melt, quench and vibrations of the glass with PET-MAD, 6 runs (102 atoms): 940 to 2,115 s each on 4 vCPUs (AMD EPYC, Intel Xeon).", "r²SCAN relaxation of the glass in our DFT code, 6 runs (102 atoms): 167 to 469 s each on 16 vCPUs (AMD EPYC, Intel Xeon).", "levels of the glass in our DFT code, once with HSE06 and twice with dielectric-dependent PBE0, 6 runs (102 atoms): 212 to 444 s each on 16 vCPUs (AMD EPYC, Intel Xeon).", "melt and quench of the film with PET-MAD, 16 runs (119 atoms): 603 to 2,166 s each on 4 vCPUs (AMD EPYC, Intel Xeon).", "relaxation of the sheet on the film with PET-MAD and D3, 16 runs (155 atoms): 311 to 675 s each on 4 vCPUs (AMD EPYC).", "r²SCAN+rVV10 relaxation of the stack in our DFT code, 16 runs (155 atoms): 56 to 250 s each on 16 vCPUs (AMD EPYC, Intel Xeon)."]}